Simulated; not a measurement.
{"formula": "Sr(OH)F", "space_group": "Pmn2_1", "property": "spin–orbit splittings at the band edges", "method": {"name": "r²SCAN with spin–orbit coupling", "program": "dft", "known_error": "In our tests on 11 semiconductors with no atom heavier than tellurium, r²SCAN's split-off energies were typically 5% under the measured ones (in Carrier and Wei, arXiv:cond-mat/0403409), while its gaps are usually too narrow, and its spin splittings have had only one test against measurement (Sakano et al., arXiv:1205.3005)."}, "notes": ["The bands, and so the gap, were made self-consistent with spin–orbit coupling, with no atom moved.", "The remaining notes are on the crystal's structure and ground state.", "The gap in r²SCAN is typically 20 to 30% too narrow, by our tests."], "structure": {"cell": {"a": 3.832, "b": 5.914, "c": 5.142}, "sites": [["Sr", "2a", 0, 0.247, 0], ["O", "2a", 0, 0.8696, 0.2166], ["H", "2a", 0, 0.7764, 0.0614], ["F", "2a", 0, 0.6046, 0.7523]], "relaxed_in": "r²SCAN", "starting_structure": "a calculated one, made by putting other elements into a structure from the Materials Project or the Crystallography Open Database and relaxing it with the learned potential PET-OMat"}, "values": {"r²SCAN_gap_without_the_coupling_eV": 5.27, "r²SCAN_gap_with_the_coupling_eV": 5.27, "valence_top_at": "Γ", "conduction_bottom_at": "Γ", "valence_spin_splitting_meV": 0, "valence_spin_splitting_coefficient_α_eV_Å": 0.05, "conduction_spin_splitting_meV": 0, "conduction_spin_splitting_coefficient_α_eV_Å": "under 0.05"}, "ground_state": {"method": "r²SCAN", "program": "dft", "energy_above_hull_meV_per_atom": 41, "magnetic_order": "none"}, "notes_on_the_results": {"notes": ["Without the coupling, neither edge is a threefold level that lies clear of the other bands, so no split-off energy is given.", "Spins at the valence edge: the band's two branches lie within 1 meV of each other. Near Γ they part by 2αk, with a linear coefficient α of 0.05 eV Å along [1 0 0] and next to nothing across it. The spins keep mostly to one axis, along [0 1 0]. Their component along it makes up 100% of their squared length, with each direction of k weighted by its splitting squared. Rashba's pattern makes up 50% of the spins' squared length, with the same weights.", "Spins at the conduction edge: the band's two branches lie within 1 meV of each other. Near Γ they have no splitting that is linear in k, or one with a coefficient under 0.05 eV Å. The fit gives about 0.007, which is too small to be resolved here."]}, "run_times": {"this_property": ["r²SCAN+SOC single point with band energies (8 atoms, 72 k-points, with a search for the band edges over many further k-points): 9 s on 16 vCPUs (AMD EPYC)."]}}